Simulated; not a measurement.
{"capacitor": "A film of wurtzite Al₀.₆₇Sc₀.₃₃N (0001), 8 cation planes thick, at the polar bulk's lattice, between Mo(110) electrodes, with 1/3 N removed and 1/3 O added for each outermost cation at the top face", "model": "It's a periodic stack at 0 K, which starts as one domain with abrupt, coherent interfaces, though the search may move their outermost anions. One slab of the electrode joins the film's top to the next image's bottom, which shorts the capacitor. The cell's area is 82.9 Å², each plane has 9 of the film's cations, and the electrodes are strained onto it. The alloy is one ordered arrangement, with the same composition in every layer, and its rarer cations in zigzag chains of neighbours across the film, so its gap can differ from a random alloy's. Unless a change is named, the film starts stoichiometric, in whole bilayers. Polarisation is counted from the flat, layered form's, so it points to the metal-polar face.", "method": "Plane-wave PAW DFT in VASP 6.6.1 at 520 eV, with 3 irreducible k-points, Gaussian smearing of 0.15 eV and no spin. For each face the learned potential PET-MAD proposed structures, from a basin-hopping search of the registry and the outermost atoms' places, at one orientation of the electrode. Where it found several low ones, they were ranked by three DFT steps each, in a film of 6 cation planes whose middle was held as in the bulk. The whole stack's atoms and its third cell vector were then relaxed in r²SCAN+rVV10, with PET-MAD proposing the steps. Every other method is a single point on that structure. A barrier is the distance from the Fermi level to the film's band edge, extrapolated to its outermost cations along the straight line of the electrostatic potential at its middle's atoms, whose slope is the field. In a polar (001) fluorite that line is fitted with a tail from each face, which falls to 31% a plane, so its field is the one that the middle would have without the faces' distortions. r²SCAN+rVV10's edges are those of a crystal that repeats the film's middle, on a Γ-centred mesh and without spin–orbit coupling. Each other method's edges are those, moved by its difference from r²SCAN+rVV10 in the bulk. r²SCAN+rVV10, PBEsol, LDA and RPBE, whose gaps are too small, are each self-consistent in the whole stack, as is TASK, whose gap is wider. The values with HSE06's edges keep r²SCAN+rVV10's potential and Fermi level in the stack. The polarisation is the Berry phase of the crystal that repeats the middle, and the displacement field adds the electrons' response to the film's field, by PBEsol's optical permittivity. A layer's offset is null where it lacks a fifth or more of the bulk's anions. A contact is a pair within 1.2 times the sum of its covalent radii, and isn't a bond where anions lie between two metals.", "known_errors": "These ideal interfaces miss our marks against measured ones, which are rough, oxidised and full of defects. Our 52 barriers with HSE06's edges are a mean of 0.6 eV (28%) off, counting three that we couldn't calculate as wholly wrong, and their changes between electrodes 0.47 eV (94%), with 71% of signs right. In GaN the Fermi level always came out too near the valence band, by up to 1.2 eV. In our own tests, HSE06 in the whole stack differed from its edges alone by a mean of 0.15 eV, and by up to 0.7 (25%). An electrode twice as thick moved two stacks' barriers by up to 0.07 eV (3%), and Quantum ESPRESSO matched VASP's PBEsol barriers to a mean of 0.01 eV (under 1%). The barriers' changes on switching also miss our mark. Eight are a mean of 0.7 eV (130%) from measured ones, which is worse than guessing no change. SrRuO₃'s screening length on BaTiO₃ is 2.1 and 3.4 times two measured ones. An electrode twice as thick moved two stacks' changes by 0.05 eV (14 and 10%). The four built-in voltages that we checked against measurements were a mean of 1.3 V (about 190%) off, and two had the wrong sign. These energies have no measured values to be checked against. Faces of nearly the same energy can have very different barriers, and the search can miss a lower one. Between HfO₂, Hf₀.₅Zr₀.₅O₂ and ZrO₂ on one electrode, beyond the usual shift between those films, 30% of the barriers differed by over 0.25 eV (14% of their mean), and the worst by 2.5 eV, which can reverse the change on switching. So such a difference may come from the face that was found, and not from the film or electrode.", "numerical_checks": {"polarised_upwards": "The relaxation took 7 DFT points, and left a largest force of 0.029 eV/Å. A single point with spin ended with no moment over 0.05 µB. A finer k-mesh moves PBEsol's barriers by up to 0.007 eV (0.3% of its gap), and the voltage across the film from -0.139 to -0.151 V (by 9%).", "polarised_downwards": "The relaxation took 4 DFT points, and left a largest force of 0.025 eV/Å. A single point with spin ended with no moment over 0.05 µB. A finer k-mesh moves PBEsol's barriers by up to 0.001 eV (0.0% of its gap), and the voltage across the film from -0.341 to -0.341 V (by 0%)."}, "the_film's_bulk": {"lattice": "stress-free", "atoms_in_its_cell": 12, "that_cell's_r²SCAN+rVV10_edges_A": [5.636, 5.657, 4.96], "angles_deg": [90.0, 90.0, 119.9], "gaps_eV": {"r²SCAN+rVV10": 3.28, "PBEsol": 2.8, "LDA": 2.75, "RPBE": 2.94, "TASK": 3.93, "HSE06": 4.2}, "the_polar_phase's_r²SCAN+rVV10_polarisation_across_the_film_uC_per_cm2": 106.3, "its_PBEsol_optical_permittivity": 5.7}, "the_electrodes": {"crystal": "bcc Mo", "face": "Mo(110)", "r²SCAN+rVV10_bulk_a_b_c_A": [3.14, 3.14, 3.14], "principal_strains_to_fit_the_film_percent": [3.6, -4.3], "atomic_planes": 5, "atoms_in_its_first_plane": {"Mo": 12}}, "on_switching": {"about": "Each polarity has its own lowest interfaces, so these include any change in their bonding or registry, which a real electrode may not follow. The effective screening length is ε₀ times the barrier's change over the displacement field's, and is negative where that bonding outweighs the imperfect screening.", "the_bottom_electrode": {"electron_barrier_with_the_polarisation_pointing_away_less_towards_it_eV": {"r²SCAN+rVV10": -0.42, "PBEsol": -0.39, "LDA": -0.37, "RPBE": -0.4, "TASK": -0.44, "the_methods_agree_in_sign": "yes", "PBEsol_on_a_finer_k-mesh": -0.38}, "r²SCAN+rVV10_effective_screening_length_A": -0.017}, "the_top_electrode": {"electron_barrier_with_the_polarisation_pointing_away_less_towards_it_eV": {"r²SCAN+rVV10": 0.2, "PBEsol": 0.19, "LDA": 0.2, "RPBE": 0.18, "TASK": 0.22, "the_methods_agree_in_sign": "yes", "PBEsol_on_a_finer_k-mesh": 0.19}, "r²SCAN+rVV10_effective_screening_length_A": 0.008}, "built-in_voltage_as_the_top's_electron_barrier_less_the_bottom's_interpolated_to_no_displacement_field_V": {"r²SCAN+rVV10": -0.26, "PBEsol": -0.24, "LDA": -0.24, "RPBE": -0.24, "TASK": -0.29, "the_methods_agree_in_sign": "yes"}, "mean_of_the_two_electron_barriers_upwards_less_downwards_eV": {"r²SCAN+rVV10": -0.31, "PBEsol": -0.29, "LDA": -0.28, "RPBE": -0.29, "TASK": -0.33, "the_methods_agree_in_sign": "yes"}, "energy_polarised_upwards_less_downwards_J_per_m2": {"r²SCAN+rVV10": -0.23, "PBEsol": -0.29, "LDA": -0.31, "RPBE": -0.19, "the_methods_agree_in_sign": "yes", "PBEsol_on_a_finer_k-mesh": -0.27}, "r²SCAN+rVV10_voltage_on_the_top_electrode_that_would_make_both_equally_stable_to_first_order_V": 0.11}, "what_the_change_does": {"about": "These are against the same capacitor with no change. The changed face was searched afresh, so they include any change in its reconstruction or registry, which can outweigh a small change's own effect. The N goes to N₂ and the O comes from O₂ at 0 K, with no zero-point energy or correction of the molecule's binding.", "without_the_change": "It stays polar, with 103% of the bulk's polarisation across its middle.", "polarised_upwards": {"outcome": "It stays polar, with 100% of the bulk's polarisation across its middle.", "shift_of_the_top's_electron_barrier_eV": {"r²SCAN+rVV10": -0.57, "PBEsol": -0.52, "LDA": -0.52, "RPBE": -0.53, "TASK": -0.62, "the_methods_agree_in_sign": "yes"}, "energy_of_the_change_eV_for_each_atom_replaced": {"r²SCAN+rVV10": -3.02, "PBEsol": -2.95, "LDA": -3.03, "RPBE": -2.96, "the_methods_agree_in_sign": "yes", "PBEsol_on_a_finer_k-mesh": -2.94}}, "polarised_downwards": {"outcome": "It stays polar, with 103% of the bulk's polarisation across its middle.", "shift_of_the_top's_electron_barrier_eV": {"r²SCAN+rVV10": 0.0, "PBEsol": 0.0, "LDA": 0.0, "RPBE": 0.01, "TASK": -0.01, "the_methods_agree_in_sign": "too close to tell"}, "energy_of_the_change_eV_for_each_atom_replaced": {"r²SCAN+rVV10": -2.63, "PBEsol": -2.44, "LDA": -2.51, "RPBE": -2.64, "the_methods_agree_in_sign": "yes", "PBEsol_on_a_finer_k-mesh": -2.47}}}, "polarised_upwards": {"outcome": "It stays polar, with 100% of the bulk's polarisation across its middle.", "between_the_outermost_cation_planes_A": 17.47, "barriers_at_the_bottom_and_top_eV": {"HSE06's edges on r²SCAN+rVV10's line-up": {"for_electrons": [1.35, 1.2], "for_holes": [2.84, 2.99]}, "r²SCAN+rVV10": {"for_electrons": [1.01, 0.86], "for_holes": [2.27, 2.42]}, "PBEsol": {"for_electrons": [0.78, 0.64], "for_holes": [2.01, 2.15]}, "LDA": {"for_electrons": [0.75, 0.59], "for_holes": [1.99, 2.15]}, "RPBE": {"for_electrons": [0.87, 0.74], "for_holes": [2.06, 2.19]}, "TASK": {"for_electrons": [1.34, 1.16], "for_holes": [2.58, 2.76]}, "PBEsol_on_a_finer_k-mesh": {"for_electrons": [0.79, 0.63], "for_holes": [2.01, 2.16]}}, "upward_field_in_the_film_MV_per_cm": {"r²SCAN+rVV10": -0.9, "PBEsol": -0.8, "LDA": -0.9, "RPBE": -0.7, "TASK": -1.0}, "r²SCAN+rVV10_in_the_middle": {"upward_polarisation_of_its_structure_at_no_field_uC_per_cm2": 105.8, "upward_displacement_field_uC_per_cm2": 105.3, "strain_across_the_film_percent": 0.0}, "r²SCAN+rVV10_cation_planes_from_the_bottom": {"height_A": [0.0, 2.47, 4.95, 7.43, 9.91, 12.39, 14.86, 17.47], "cations'_offset_above_their_layer's_anions_A": [0.53, 0.49, 0.5, 0.5, 0.5, 0.5, 0.49, null], "that_offset_in_the_bulk_A": [0.5, 0.5, 0.5, 0.5, 0.5, 0.5, 0.5, 0.5], "states_at_the_Fermi_level_per_eV_and_cation": [0.04, 0.005, 0.00066, 0.0001, 0.00017, 0.0011, 0.0074, 0.069], "cations'_mean_Bader_charge_e": [2.18, 2.23, 2.23, 2.23, 2.23, 2.23, 2.23, 1.9]}, "r²SCAN+rVV10_interfaces": {"bottom": {"outermost_cations_to_the_electrode's_first_plane_A": 2.55, "that_plane's_buckling_A": 0.28, "outermost_non-metals'_heights_beyond_those_cations_A": {"N": [0.16, 0.19, 0.27, 0.44, 0.64, 0.67, 0.68, 0.83, 0.86]}, "contacts_from_the_film_to_the_electrode": [{"pair": "N–Mo", "per_nm2": 19.3, "shortest_and_mean_A": [2.07, 2.33]}, {"pair": "Al–Mo", "per_nm2": 13.3, "shortest_and_mean_A": [2.66, 2.92]}, {"pair": "Sc–Mo", "per_nm2": 15.7, "shortest_and_mean_A": [2.74, 3.28]}], "Bader_charge_of_the_electrode's_nearer_half_e_per_nm2": 3.26, "outermost_non-metals'_mean_Bader_charges_e": {"N": -2.02}, "search": "PET-MAD relaxed 192 structures, and DFT tried 4. In J/m² over the chosen one they had 0.00, 0.31, 0.23, 0.30 in r²SCAN+rVV10, roughly, and 0.00, 0.25, 0.29, 0.30 on PET-MAD."}, "top": {"outermost_cations_to_the_electrode's_first_plane_A": 2.52, "that_plane's_buckling_A": 0.3, "outermost_non-metals'_heights_beyond_those_cations_A": {"N": [-0.7, -0.68, -0.65, -0.6, -0.55, -0.51], "O": [-0.79, -0.78, -0.76]}, "contacts_from_the_film_to_the_electrode": [{"pair": "Al–Mo", "per_nm2": 16.9, "shortest_and_mean_A": [2.66, 2.9]}, {"pair": "Sc–Mo", "per_nm2": 15.7, "shortest_and_mean_A": [2.74, 3.4]}], "Bader_charge_of_the_electrode's_nearer_half_e_per_nm2": -3.57, "outermost_non-metals'_mean_Bader_charges_e": {"N": -2.21, "O": -1.68}, "search": "PET-MAD relaxed 192 structures, and DFT tried 4. In J/m² over the chosen one they had 0.00, 0.04, 0.29, 0.32 in r²SCAN+rVV10, roughly, and 0.00, 0.05, 0.27, 0.32 on PET-MAD."}}, "r²SCAN+rVV10_structure": {"formula": "Sc24N69Al48O3Mo60", "cell_A": [[5.636, 0.0, 0.0], [-2.818, 14.715, 0.0], [-0.377, -2.744, 31.389]], "only_these_atoms_are_printed": "those from 0.7 Å inside the outermost cations' planes to 3.7 Å outside", "atoms_x_y_z_A": "Mo -0.52 10.33 -2.70; Mo 4.46 0.42 -2.65; Mo 1.86 7.61 -2.64; Mo 3.90 5.17 -2.59; Mo 0.75 12.56 -2.57; Mo 0.08 2.68 -2.54; Mo 0.83 5.28 -2.53; Mo 1.70 0.13 -2.52; Mo -1.07 7.85 -2.50; Mo 2.74 2.81 -2.49; Mo -2.27 12.56 -2.44; Mo 2.31 9.92 -2.43; N -0.89 11.63 -0.86; N 4.43 1.85 -0.83; N 1.92 12.92 -0.68; N 1.56 3.00 -0.67; N 1.72 6.65 -0.64; N -1.00 7.99 -0.44; N -0.92 4.92 -0.27; N 2.15 9.82 -0.19; N -0.81 14.67 -0.16; Sc 0.04 9.75 -0.09; Sc 5.58 0.06 -0.08; Sc 2.63 4.84 -0.04; Al 0.10 13.05 0.00; Al 2.72 1.64 0.01; Al 2.95 11.48 0.03; Al 2.85 8.08 0.04; Al -0.16 3.24 0.05; Al -0.03 6.53 0.08; N 0.11 3.11 16.78; N 0.14 12.85 16.79; N 2.87 7.90 16.82; N 2.93 1.85 16.87; N -0.15 9.73 16.92; N 2.68 14.68 16.97; Sc 1.95 9.77 17.35; Sc -0.90 4.80 17.38; Sc -0.84 14.68 17.42; Al 1.83 6.43 17.47; Al 4.73 1.65 17.49; Al 1.91 13.03 17.49; Al 1.85 3.29 17.52; Al -1.02 8.15 17.57; Al -0.81 11.41 17.58; Mo 5.14 0.00 19.87; Mo 1.36 4.97 19.91; Mo 0.35 9.84 19.93; Mo 3.21 2.45 19.95; Mo 0.38 2.54 19.95; Mo 2.36 7.42 19.95; Mo 1.29 12.28 20.01; Mo -0.49 7.30 20.04; Mo -1.51 12.31 20.04; Mo 3.24 9.88 20.05; Mo 4.14 4.92 20.06; Mo -0.52 14.71 20.17"}}, "polarised_downwards": {"outcome": "It stays polar, with 103% of the bulk's polarisation across its middle.", "between_the_outermost_cation_planes_A": 17.45, "barriers_at_the_bottom_and_top_eV": {"HSE06's edges on r²SCAN+rVV10's line-up": {"for_electrons": [1.77, 1.4], "for_holes": [2.51, 2.88]}, "r²SCAN+rVV10": {"for_electrons": [1.43, 1.06], "for_holes": [1.94, 2.31]}, "PBEsol": {"for_electrons": [1.17, 0.83], "for_holes": [1.71, 2.05]}, "LDA": {"for_electrons": [1.12, 0.79], "for_holes": [1.71, 2.04]}, "RPBE": {"for_electrons": [1.27, 0.93], "for_holes": [1.75, 2.1]}, "TASK": {"for_electrons": [1.78, 1.38], "for_holes": [2.23, 2.63]}, "PBEsol_on_a_finer_k-mesh": {"for_electrons": [1.17, 0.83], "for_holes": [1.71, 2.05]}}, "upward_field_in_the_film_MV_per_cm": {"r²SCAN+rVV10": -2.1, "PBEsol": -2.0, "LDA": -1.9, "RPBE": -2.0, "TASK": -2.3}, "r²SCAN+rVV10_in_the_middle": {"upward_polarisation_of_its_structure_at_no_field_uC_per_cm2": -109.0, "upward_displacement_field_uC_per_cm2": -110.0, "strain_across_the_film_percent": 0.3}, "r²SCAN+rVV10_cation_planes_from_the_bottom": {"height_A": [0.0, 2.51, 5.0, 7.48, 9.97, 12.46, 14.95, 17.45], "cations'_offset_above_their_layer's_anions_A": [-0.55, -0.51, -0.52, -0.52, -0.52, -0.52, -0.52, null], "that_offset_in_the_bulk_A": [-0.5, -0.5, -0.5, -0.5, -0.5, -0.5, -0.5, -0.5], "states_at_the_Fermi_level_per_eV_and_cation": [0.057, 0.011, 0.0013, 0.00025, 0.00011, 0.00059, 0.004, 0.053], "cations'_mean_Bader_charge_e": [2.04, 2.22, 2.23, 2.23, 2.22, 2.22, 2.23, 2.2]}, "r²SCAN+rVV10_interfaces": {"bottom": {"outermost_cations_to_the_electrode's_first_plane_A": 2.59, "that_plane's_buckling_A": 0.37, "outermost_non-metals'_heights_beyond_those_cations_A": {"N": [-0.65, -0.6, -0.6, -0.6, -0.58, -0.57, -0.54, -0.42, -0.36]}, "contacts_from_the_film_to_the_electrode": [{"pair": "Al–Mo", "per_nm2": 19.3, "shortest_and_mean_A": [2.75, 2.99]}, {"pair": "Sc–Mo", "per_nm2": 15.7, "shortest_and_mean_A": [2.76, 3.43]}], "Bader_charge_of_the_electrode's_nearer_half_e_per_nm2": -3.22, "outermost_non-metals'_mean_Bader_charges_e": {"N": -2.21}, "search": "PET-MAD relaxed 192 structures, and DFT tried 4. In J/m² over the chosen one they had 0.00, 0.04, 0.25, 0.27 in r²SCAN+rVV10, roughly, and 0.00, 0.20, 0.25, 0.26 on PET-MAD."}, "top": {"outermost_cations_to_the_electrode's_first_plane_A": 2.66, "that_plane's_buckling_A": 0.45, "outermost_non-metals'_heights_beyond_those_cations_A": {"N": [0.24, 0.44, 0.63, 0.67, 0.7, 0.85], "O": [-0.11, -0.08, 0.37]}, "contacts_from_the_film_to_the_electrode": [{"pair": "N–Mo", "per_nm2": 12.1, "shortest_and_mean_A": [2.13, 2.32]}, {"pair": "O–Mo", "per_nm2": 1.2, "shortest_and_mean_A": [2.27, 2.27]}, {"pair": "Al–Mo", "per_nm2": 12.1, "shortest_and_mean_A": [2.69, 3.02]}, {"pair": "Sc–Mo", "per_nm2": 13.3, "shortest_and_mean_A": [2.7, 3.22]}], "Bader_charge_of_the_electrode's_nearer_half_e_per_nm2": 1.85, "outermost_non-metals'_mean_Bader_charges_e": {"N": -2.04, "O": -1.62}, "search": "PET-MAD relaxed 192 structures, and DFT tried 4. In J/m² over the chosen one they had 0.00, 0.03, 0.05, 0.07 in r²SCAN+rVV10, roughly, and 0.00, 0.02, 0.03, 0.05 on PET-MAD."}}, "r²SCAN+rVV10_structure": {"formula": "Sc24N69Al48O3Mo60", "cell_A": [[5.636, 0.0, 0.0], [-2.818, 14.715, 0.0], [-0.293, -2.859, 31.527]], "only_these_atoms_are_printed": "those from 0.7 Å inside the outermost cations' planes to 3.7 Å outside", "atoms_x_y_z_A": "Mo 3.68 9.86 -2.75; Mo 2.79 0.02 -2.74; Mo 0.87 2.50 -2.67; Mo 1.85 4.89 -2.66; Mo 3.69 2.42 -2.63; Mo 4.59 4.84 -2.61; Mo -0.93 12.28 -2.60; Mo 1.90 12.24 -2.57; Mo -0.11 7.28 -2.54; Mo 2.71 7.44 -2.52; Mo 0.81 9.83 -2.40; Mo 0.02 0.05 -2.38; Al -1.96 13.06 -0.08; Al 0.91 11.49 -0.03; Al 0.98 8.13 -0.03; Al 0.94 1.71 -0.03; Al 3.79 6.51 -0.02; Sc 3.71 9.85 0.01; Al 3.77 3.31 0.04; Sc 0.82 14.71 0.05; Sc 0.91 4.90 0.09; N 0.10 0.03 0.36; N 0.19 9.80 0.42; N 2.77 8.01 0.54; N -0.18 12.91 0.57; N 2.73 1.81 0.58; N 2.68 11.63 0.60; N -0.07 6.69 0.60; N 2.97 4.92 0.60; N -0.08 3.14 0.65; Al 0.06 3.26 17.30; O 0.75 4.94 17.34; Al 2.73 8.11 17.35; Al -0.06 6.62 17.36; O 3.52 9.78 17.36; Al 2.77 11.46 17.39; Al 2.95 1.68 17.40; Al -0.03 13.01 17.45; Sc -0.02 9.78 17.56; Sc 2.87 4.87 17.59; Sc 0.06 0.07 17.64; N 0.78 14.67 17.68; O 1.21 1.97 17.82; N 3.79 6.70 17.89; N 4.05 3.07 18.07; N 1.01 8.02 18.12; N 1.04 11.56 18.14; N -1.81 12.81 18.30; Mo -0.30 11.82 19.93; Mo 0.70 14.53 19.97; Mo 3.50 6.86 20.00; Mo 2.38 11.89 20.01; Mo 1.40 2.02 20.08; Mo 4.27 2.14 20.10; Mo 1.57 9.31 20.11; Mo -0.32 4.53 20.16; Mo -2.08 14.18 20.18; Mo 0.59 6.97 20.18; Mo -1.37 9.47 20.22; Mo 2.42 4.51 20.38"}}, "run_times": ["r²SCAN+rVV10 relaxation of the film's bulk crystal in VASP (12 atoms): 1,844 s on 32 vCPUs (AMD EPYC).", "r²SCAN+rVV10, PBEsol, LDA, RPBE, TASK band edges of the film's bulk crystal in VASP (12 atoms): 82 s on 32 vCPUs (Intel Xeon).", "HSE06 band edges of the film's bulk crystal in VASP (12 atoms): 927 s on 32 vCPUs (AMD EPYC).", "r²SCAN+rVV10 Berry phases and PBEsol optical permittivity of the film's bulk crystal in VASP (12 atoms): 672 s on 32 vCPUs (AMD EPYC).", "r²SCAN+rVV10 relaxation of an electrode's bulk crystal in VASP (2 atoms): 164 s on 16 vCPUs (AMD EPYC).", "r²SCAN+rVV10 relaxation and single points of a molecule in VASP, 2 runs (2 atoms): 178 to 313 s each on 16 vCPUs (AMD EPYC).", "search for an interface's structure with the learned potential PET-MAD, 4 runs (132 atoms): 606 to 781 s each on 32 vCPUs (AMD EPYC, Intel Xeon).", "first relaxation of a capacitor with the learned potential PET-MAD, 18 runs (168 to 204 atoms): 15 to 35 s each on 8 vCPUs (AMD EPYC).", "r²SCAN+rVV10 relaxation of a capacitor in VASP, with steps from PET-MAD, 19 runs (168 to 204 atoms): 2,418 to 8,159 s each on 32 vCPUs (AMD EPYC, Intel Xeon).", "r²SCAN+rVV10 single point of a capacitor in VASP, with Bader charges by critic2, 3 runs (204 atoms): 1,574 to 2,503 s each on 32 vCPUs (AMD EPYC, Intel Xeon).", "PBEsol, LDA, RPBE single points of a capacitor in VASP, 3 runs (204 atoms): 2,003 to 2,499 s each on 32 vCPUs (AMD EPYC, Intel Xeon).", "PBEsol single point of a capacitor in VASP, 3 runs (204 atoms): 1,101 to 1,844 s each on 32 vCPUs (Intel Xeon).", "r²SCAN+rVV10 single point of a capacitor with spin in VASP, 3 runs (204 atoms): 2,960 to 5,667 s each on 32 vCPUs (Intel Xeon).", "TASK single point of a capacitor in VASP, 3 runs (204 atoms): 2,634 to 3,376 s each on 32 vCPUs (AMD EPYC).", "r²SCAN+rVV10 band edges and Berry phase of a crystal that repeats the film's middle in VASP, 3 runs (12 atoms): 57 to 150 s each on 32 vCPUs (AMD EPYC, Intel Xeon)."]}